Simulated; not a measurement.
{"formula": "ZnIn2Cl2F2", "space_group": "C2/m", "property": "electric field gradients and quadrupole couplings", "method": {"name": "r²SCAN+rVV10", "program": "dft", "known_error": "In our tests on 74 crystals, 83 quadrupole couplings of various elements lay typically 10% from the measured ones, and within 25% four times in five, though small ones can be far off."}, "notes": ["The gradients are for atoms at rest. Vzz is the tensor's principal value of largest size. A coupling is the size of eQVzz/h, for the isotope's tabulated quadrupole moment Q (Stone, IAEA, INDC(NDS)-0833, 2021).", "Spin–orbit coupling is left out, which can move the gradients at and beside In. In our tests it moved some heavy elements' by next to nothing, and Bi's in Bi₂Se₃ by over half.", "The remaining notes are on the crystal's structure and ground state.", "The gap of a halide in r²SCAN+rVV10 is typically 25 to 35% too narrow, by our tests."], "structure": {"cell": {"a": 12.407, "b": 3.509, "c": 8.064, "beta": 123.48}, "sites": [["Zn", "2a", 0, 0, 0], ["In", "4i", 0.1684, 0, 0.7285], ["Cl", "4i", 0.4268, 0, 0.7495], ["F", "4i", 0.1779, 0, 0.0408]], "relaxed_in": "r²SCAN+rVV10", "starting_structure": "a calculated one from the Alexandria database"}, "values": {"sites": {"Zn": {"Vzz_1e21_V_per_m2": -1.3, "asymmetry": 0.33, "isotope": "67Zn", "quadrupole_coupling_size_MHz": 3.83, "highest_NQR_line_MHz": 1.13}, "In": {"Vzz_1e21_V_per_m2": -5.75, "asymmetry": 0.17, "isotope": "115In", "quadrupole_coupling_size_MHz": 107, "highest_NQR_line_MHz": 17.8}, "Cl": {"Vzz_1e21_V_per_m2": -4.16, "asymmetry": 0.44, "Vzz_axis": "at 88° to its shortest bond (to Zn)", "isotope": "35Cl", "quadrupole_coupling_size_MHz": 8.21, "highest_NQR_line_MHz": 4.24}, "F": {"Vzz_1e21_V_per_m2": 3.47, "asymmetry": 0.45}}}, "ground_state": {"method": "r²SCAN+rVV10", "program": "dft", "energy_above_hull_meV_per_atom": 16, "magnetic_order": "none"}, "notes_on_the_results": {"notes": ["By Löwdin's projections, Cl's p orbital along the axis of Vzz holds 1.86 electrons, and the two across it 1.85 each on average. These counts move charge from anions to cations, so they compare only between sites with like neighbours, and to about 0.03 electron. In our tests an imbalance of under 0.2 electron followed the gradient poorly."]}, "run_times": {"this_property": ["r²SCAN+rVV10 single point with electric field gradients (7 atoms, 288 k-points): 30 s on 4 vCPUs (Intel Xeon).", "r²SCAN+rVV10 single point (7 atoms, 288 k-points): 44 s on 4 vCPUs (Intel Xeon).", "Together these used 4.9 vCPU-minutes."]}}